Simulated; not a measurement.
{"series": "Loss of NCO from M(NCO)2 as a radical, in the gas", "what_changes": "the central atom, M", "about": "These values are gathered from the members' own records, and the series may have further members that aren't given here. A pair of members is compared in the methods that have both. The methods disagree on it if two put it in opposite orders, each by more than any stated margin, and it's otherwise too close to tell if one is within that margin. Signs are counted likewise. A percentage is null where the mean size is within the margin. Agreement between methods doesn't show that they're right.", "quantities": [{"quantity": "the reaction's enthalpy at 298 K, in kJ/mol", "methods_and_checks": ["Single points, in Gaussian bases, on PBE0-D3(BJ) structures, with shared vibrational and spin–orbit terms. CCSD(T) is in a triple-zeta basis, with MP2's correction to quadruple zeta. A member may never have been made. The check that follows covers only the members that are marked as within it. On 36 measured main-group bond enthalpies (nearly all to H, halogens or alkyls, and none of them to Ga or In), ωB97M-V is off by a mean of 10 kJ/mol (3.1%), and passes the marks that were set beforehand."], "members": [{"member": "Mg(NCO)2", "ωB97M-V": 463.4, "PBE0-D3(BJ)": 444.6, "r²SCAN-D4": 442.4, "ωB97M(2)": 449.9, "CCSD(T)": 461.5}, {"member": "Zn(NCO)2", "ωB97M-V": 425.6, "PBE0-D3(BJ)": 419.0, "r²SCAN-D4": 412.3, "ωB97M(2)": 431.1, "CCSD(T)": 439.4}, {"member": "Se(NCO)2", "ωB97M-V": 246.0, "PBE0-D3(BJ)": 249.7, "r²SCAN-D4": 240.2, "ωB97M(2)": 257.1, "CCSD(T)": 247.7}, {"member": "Te(NCO)2", "ωB97M-V": 240.3, "PBE0-D3(BJ)": 244.4, "r²SCAN-D4": 235.2, "ωB97M(2)": 251.8, "CCSD(T)": 244.0}], "agreement": {"margin": 4.0, "all methods": {"on_each_member's_sign": {"agree": 4, "disagree": 0}, "on_each_pair's_order": {"agree": 5, "disagree": 0, "too_close_to_tell": 1}}, "PBE0-D3(BJ) against ωB97M-V": {"on_each_member's_sign": {"agree": 4, "disagree": 0}, "on_each_pair's_order": {"agree": 6, "disagree": 0}, "mean_difference": -4.4, "mean_absolute_difference_as_percent_of_the_mean_size": 2.4, "mean_absolute_difference_in_changes_between_members_as_percent_of_their_mean_size": 9.3}, "r²SCAN-D4 against ωB97M-V": {"on_each_member's_sign": {"agree": 4, "disagree": 0}, "on_each_pair's_order": {"agree": 6, "disagree": 0}, "mean_difference": -11.3, "mean_absolute_difference_as_percent_of_the_mean_size": 3.3, "mean_absolute_difference_in_changes_between_members_as_percent_of_their_mean_size": 6.5}, "ωB97M(2) against ωB97M-V": {"on_each_member's_sign": {"agree": 4, "disagree": 0}, "on_each_pair's_order": {"agree": 6, "disagree": 0}, "mean_difference": 3.65, "mean_absolute_difference_as_percent_of_the_mean_size": 3.0, "mean_absolute_difference_in_changes_between_members_as_percent_of_their_mean_size": 9.5}, "CCSD(T) against ωB97M-V": {"on_each_member's_sign": {"agree": 4, "disagree": 0}, "on_each_pair's_order": {"agree": 5, "disagree": 0, "too_close_to_tell": 1}, "mean_difference": 4.32, "mean_absolute_difference_as_percent_of_the_mean_size": 1.5, "mean_absolute_difference_in_changes_between_members_as_percent_of_their_mean_size": 5.8}}}, {"quantity": "the length of the bond that breaks, in Å", "methods_and_checks": ["Relaxed in PBE0-D3(BJ), in the DFT code. On 33 measured gas-phase bond lengths, PBE0-D3(BJ) is off by a mean of 0.009 Å (0.5%), and passes the marks that were set beforehand."], "members": [{"member": "Mg(NCO)2", "PBE0-D3(BJ)": 1.861}, {"member": "Zn(NCO)2", "PBE0-D3(BJ)": 1.768}, {"member": "Se(NCO)2", "PBE0-D3(BJ)": 1.838}, {"member": "Te(NCO)2", "PBE0-D3(BJ)": 2.009}]}]}